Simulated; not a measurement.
{"formula": "PbHg2O4", "space_group": "C2/m", "property": "spin–orbit splittings at the band edges", "method": {"name": "r²SCAN with spin–orbit coupling", "program": "dft", "known_error": "In our tests on 11 semiconductors with no atom heavier than tellurium, r²SCAN's split-off energies were typically 5% under the measured ones (in Carrier and Wei, arXiv:cond-mat/0403409), while its gaps are usually too narrow, and its spin splittings have had only one test against measurement (Sakano et al., arXiv:1205.3005)."}, "notes": ["The bands, and so the gap, were made self-consistent with spin–orbit coupling, with no atom moved.", "The crystal has an inversion, which with time reversal keeps every level twofold, so no band's spins are split.", "Coordinates of k are in the reciprocal axes of the conventional cell."], "caution": "The crystal's structure or ground state is in some doubt; see the notes after the results.", "structure": {"cell": {"a": 12.587, "b": 3.497, "c": 5.396, "beta": 112.52}, "sites": [["Pb", "2a", 0, 0, 0], ["Hg", "4i", 0.3067, 0, 0.2897], ["O", "4i", 0.1546, 0, 0.3459], ["O", "4i", 0.4436, 0, 0.179]], "relaxed_in": "r²SCAN", "starting_structure": "a calculated one from the Alexandria database"}, "values": {"r²SCAN_gap_without_the_coupling_eV": 0.3, "r²SCAN_gap_with_the_coupling_eV": 0.31, "valence_top_at": "near k = (0, 0.31, 0.5)", "conduction_bottom_at": "Γ", "valence_spin_splitting_meV": 0, "valence_spin_splitting_coefficient_α_eV_Å": 0, "conduction_spin_splitting_meV": 0, "conduction_spin_splitting_coefficient_α_eV_Å": 0}, "ground_state": {"method": "r²SCAN", "program": "dft", "energy_above_hull_meV_per_atom": 27, "magnetic_order": "none"}, "notes_on_the_results": {"notes": ["Without the coupling, neither edge is a threefold level that lies clear of the other bands, so no split-off energy is given.", "The remaining notes are on the crystal's structure and ground state.", "Learned potentials relaxed some other structures of this formula and put them higher, and DFT didn't calculate them, so one may still be lower.", "In r²SCAN, a gap as narrow as this crystal's is often half the real one, or less."]}, "run_times": {"this_property": ["r²SCAN+SOC single point with band energies (7 atoms, 135 k-points, with a search for the band edges over many further k-points): 14 s on 16 vCPUs (Intel Xeon)."]}}